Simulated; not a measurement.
{"formula": "K2AgCuCl5", "space_group": "Cmc2_1", "property": "relaxed structure and formation energy", "method": {"name": "r²SCAN+U+rVV10 (U = 3 eV on Cu)", "program": "dft", "known_error": "On oxides, oxysalts and halides of mono- and divalent Cu in our tests, each left out of the fit of its elements' energies, it missed measured formation enthalpies by 0.02 eV per atom on average. Its competing phases and elements may have used any of our builds. Put on one zero, their energies agreed within 0.13 meV per atom in nine of ten, but about one magnetic run in fifty ended in another state."}, "notes": ["The hull is built from a list of measured and predicted phases of these elements, in the same method. Most of those were relaxed by a learned potential and then loosely by DFT, which in a few left the potential's cell as it was.", "The energies of the metals with a U, and of O₂, F₂ and Cl₂, each have a shift that is fitted to measured formation enthalpies.", "The states at the Fermi level are averaged over about 0.1 eV.", "A label such as K1 counts that element's sites, in the structure's order.", "The formation energy is relative to bcc K, fcc Ag, Cu's fitted energy and Cl₂'s fitted energy.", "Our list of phases has no other structure of this formula, so none was compared.", "r²SCAN+U+rVV10 can choose the wrong magnetic order, or give one to a crystal that really has none."], "caution": "Some of these results are doubtful; see the notes after them.", "values": {"formation_energy_eV_per_atom": -1.346, "energy_above_hull_meV_per_atom": 50, "band_gap_eV": 0.0, "states_at_fermi_level_per_eV_per_atom": 0.4, "unenhanced_sommerfeld_coefficient_mJ_per_K2_per_mol_of_atoms": 0.94, "density_g_per_cm3": 3.21, "volume_Å3_per_atom": 24.54, "magnetic_order": "antiferromagnetic", "kind_of_order_is_decided_in_this_method": false, "net_moment_μB_per_formula_unit": 0.0, "dimensions_of_bonding": 3, "is_polar": true, "nearest_neighbours_Å": {"Cu–Cl": 2.24, "Ag–Cl": 2.61, "K–Cl": 3.03}, "neighbours": {"K1": "8 Cl (7 at 3.03 to 3.39 and 1 at 3.85 Å) [1 more Cl at 4.08 Å]", "K2": "8 Cl at 3.03 to 3.56 Å [1 more Cl at 4.26 Å]", "Ag": "6 Cl (5 at 2.61 to 2.71 and 1 at 3.12 Å) [AgCl₆ octahedron, uneven bonds, angles 79 to 101°]", "Cu": "4 Cl (1 at 2.24, 2 at 2.26 and 1 at 2.45 Å) [CuCl₄ tetrahedron, angles 101 to 126°]", "Cl1": "2 Cu at 2.26 Å (126° apart), 1 Ag at 3.12 Å and 2 K at 3.56 and 3.85 Å", "Cl2": "2 Ag at 2.61 Å (101° apart) and 3 K (2 at 3.13 and 1 at 3.17 Å)", "Cl3": "1 Cu at 2.45 Å, 2 Ag at 2.71 Å and 3 K (2 at 3.30 and 1 at 3.39 Å)", "Cl4": "1 Ag at 2.64 Å and 4 K at 3.03 Å", "Cl5": "1 Cu at 2.24 Å and 4 K (2 at 3.13 and 2 at 3.14 Å)"}, "shortest_distances_of_other_pairs_Å": {"Ag–Cu": 3.62, "K–Cu": 3.81, "K–Ag": 3.93}, "lowest_mixture_of_other_formulas": [{"formula": "KCuCl3", "space_group": "P2_1/c", "share_of_atoms": 0.556, "formation_energy_eV_per_atom": -1.373, "structure_is_from": "the Materials Project"}, {"formula": "AgCl", "space_group": "Fm-3m", "share_of_atoms": 0.222, "formation_energy_eV_per_atom": -0.617, "structure_is_from": "the Materials Project"}, {"formula": "KCl", "space_group": "Fm-3m", "share_of_atoms": 0.222, "formation_energy_eV_per_atom": -2.232, "structure_is_from": "the Materials Project"}], "energy_above_that_mixture_meV_per_atom": 50}, "structure": {"cell": {"a": 4.021, "b": 17.986, "c": 12.216}, "sites": [["K", "4a", 0, 0.1296, 0], ["K", "4a", 0, 0.1207, 0.3671], ["Ag", "4a", 0, 0.2119, 0.7018], ["Cu", "4a", 0, 0.4447, 0.1142], ["Cl", "4a", 0, 0.0386, 0.6945], ["Cl", "4a", 0, 0.2959, 0.3371], ["Cl", "4a", 0, 0.3137, 0.0584], ["Cl", "4a", 0, 0.358, 0.6846], ["Cl", "4a", 0, 0.5008, 0.951]], "relaxed_in": "r²SCAN+U+rVV10 (U = 3 eV on Cu)", "before_relaxation": {"source": "a calculated one from the Alexandria database", "space_group": "Cmc2_1", "cell": {"a": 3.982, "b": 19.637, "c": 12.546}, "sites": [["K", "4a", 0, 0.1176, 0], ["K", "4a", 0, 0.1212, 0.3672], ["Ag", "4a", 0, 0.2187, 0.72], ["Cu", "4a", 0, 0.4416, 0.1295], ["Cl", "4a", 0, 0.032, 0.7128], ["Cl", "4a", 0, 0.2879, 0.3605], ["Cl", "4a", 0, 0.3268, 0.0893], ["Cl", "4a", 0, 0.3507, 0.6839], ["Cl", "4a", 0, 0.4913, 0.9655]]}}, "notes_on_the_results": {"notes": ["DFT reaches this structure both by itself and after a learned potential has taken the relaxation's first steps. No distortion of lower symmetry was looked for, except any that an order of spins or orbitals brings, so the crystal may be unstable against one.", "The crystal's relaxation moved far from the starting structure.", "Through its 6 Cl, Ag shares edges with 2 Ag and 2 Cu. Through its 4 Cl, Cu shares edges with 2 Ag, and corners with 2 Cu (Cu–Cl–Cu 126°). That count leaves out K.", "The magnetic order is undecided, since the lowest states are too close to rank with confidence.", "Occupations of the d shells' natural orbitals, out of 1 for each spin, with U = 3 eV on Cu: Cu, majority 1.00 × 3, 0.99 × 2 and minority 1.00 × 2, 0.99 × 2, 0.62.", "The electrons with a U may settle in several states, and this is the lowest that a search found in this cell.", "The crystal comes out as a metal with its U, which suits insulators: a U favours moments, and an order of charges or orbitals that would open a gap can be missed."]}, "run_times": {"relaxation_and_ground_state": ["The learned potential PET-MAD, first guess at the structure, which DFT may not use (18 atoms): 17 s on 4 vCPUs (Intel Xeon).", "r²SCAN+U+rVV10 single point, 4 runs (18 atoms, 20 k-points, spin-polarised): 29 to 64 s each on 4 vCPUs (Intel Xeon), summing to 3.0 min.", "r²SCAN+U+rVV10 single point, 29 runs: from 11 s (18 atoms, 81 k-points, light settings) to 2.8 min (36 atoms, 96 k-points, spin-polarised) on 16 vCPUs, summing to 25 min.", "r²SCAN+U+rVV10 search for the lowest filling of the orbitals, 3 runs (spin-polarised, light settings): from 2.0 min (36 atoms, 4 k-points) to 15 min (18 atoms, 10 k-points) on 4 vCPUs (Intel Xeon), summing to 27 min.", "r²SCAN+U+rVV10 relaxation, 3 runs (18 atoms, spin-polarised): from 26 s (40 k-points, 2 steps) to 2.0 min (80 k-points, 8 steps) on 16 vCPUs (Intel Xeon), summing to 3.8 min.", "r²SCAN+U+rVV10 single point with band energies (36 atoms, 96 k-points, bands at 90 k-points, spin-polarised): 5.3 min on 16 vCPUs (Intel Xeon).", "Together these used 11 vCPU-hours."]}}